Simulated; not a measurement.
{"formula": "Tb3CuSiSe7", "space_group": "P6_3", "property": "doping limits", "method": {"name": "r²SCAN supercells of the charged native defects, at one k-point, corrected for their size, and set against HSE06's band edges", "program": "VASP 6.6.1, with our DFT code for the band edges and the permittivity, and pydefect 0.10.1 for the correction", "known_error": "Where two crystals' limits differed by 0.75 eV or more, the one with the lower value had reached the higher measured carrier density in 26 of 26 p-type pairs, mostly against three oxides, and 36 of 47 n-type ones, and in wide gaps the limits can be too hopeful by 0.7 eV or more."}, "notes": ["The limits are from vacancies of Tb, Cu, Si and Se; the vacancy of a whole SiSe₄ ion; interstitial Tb, Cu, Si and Se; the antisites Se on Tb, Se on Cu, Se on Si, Tb on Se, Tb on Cu, Cu on Se, Si on Tb, Si on Cu, Tb on Si, Cu on Tb, Cu on Si and Si on Se. Net charges are in brackets, with any spin. With its electrons paired, each is taken at its usual charges, or, if it has none, at growing charges of both signs, up to one that is too great for it, and beyond 4 only as far as its ions' full charges lead. Unpaired electrons are tried where one of those states has a level for them. A listed state needn't be the defect's stable one anywhere in the gap, and at a high charge may include carriers that the host traps beside it. No molecular ion was calculated as an interstitial. The supercell has 48 atoms, and its images lie 10.3 Å apart. There, at one mean-value k-point, away from Γ, VASP relaxed 131 defect structures with PBEsol, and then, with r²SCAN, each defect's best at each charge that it held. A relaxation stops, often at its first step in the second functional, once it is predicted to gain under 4 meV more in the first or 8 meV in the second, and that gain is counted. One that runs out of steps may have up to 50 meV left. The size correction (after Kumagai and Oba) uses a static permittivity of 15.8 to 17.4 by axis.", "A limit is the Fermi level at which the first of these native defects costs nothing, and says nothing of whether a dopant dissolves or is shallow.", "The remaining notes are on the crystal's structure and ground state.", "Tb is calculated as trivalent, with its 4f electrons held in the core, so their moment and levels are left out. Its PAW file is pslibrary's, regenerated with an added f projector that was set by agreement with VASP.", "r²SCAN puts Cu's and Ag's filled d levels too high, so such a compound's gap is typically 0.6 to 1.1 eV too narrow, and can close."], "structure": {"cell": {"a": 10.329, "c": 6.017}, "sites": [["Tb", "6c", 0.1328, 0.3562, 0], ["Cu", "2a", 0, 0, 0.452], ["Si", "2b", "1/3", "2/3", 0.5903], ["Se", "2b", "1/3", "2/3", 0.2162], ["Se", "6c", 0.0985, 0.2595, 0.468], ["Se", "6c", 0.1017, 0.5794, 0.7425]], "relaxed_in": "r²SCAN", "starting_structure": "a calculated one from the Materials Project"}, "values": {"host_band_gap_eV": 2.35, "p_type_limit_above_valence_band_eV": null, "n_type_limit_below_conduction_band_eV": 0.7, "growth_for_these_limits": "the best for each doping"}, "ground_state": {"method": "r²SCAN", "program": "our DFT code", "energy_above_hull_meV_per_atom": 0, "magnetic_order_without_4f_moments": "none"}, "notes_on_the_results": {"notes": ["Aligned by the mean electrostatic potential, HSE06's valence-band top lies 0.39 eV below r²SCAN's, and its conduction-band bottom 0.12 eV above r²SCAN's, whose gap is 1.84 eV with the supercell's settings. The 4f electrons of Tb are held in the core, so any band edge, level or trapping that they would bring is left out. The chemical potentials are bounded by the crystal's competing phases, calculated in our DFT code with r²SCAN at 0 K. Any lower form of its own formula is ignored.", "p-type limit: not settled, since the whole cell rearranged around one form of interstitial Si (4+), which might pin first. The structures that did settle put it at −0.09 eV or more, counted from the valence-band top into the gap. Only with the Fermi level at that value would Si on Cu (3+) cost nothing. This is with chemical potentials, counted from the elements at 0 K, of −5.32 eV for Tb, −0.29 eV for Cu, −1.52 eV for Si and −0.12 eV for Se, in equilibrium with solid Tb₂Se₃ (structure by analogy), solid Cu₃SiSe₄ from OQMD and solid Tb₈Se₁₅ from the Materials Project. The limit depends on how stable solid Tb₂Se₃ and solid Cu₃SiSe₄ really are, for which only a predicted structure was used.", "In that growth, with the Fermi level at the valence-band top, the formation energies, in the order in which the donors would pin it, are 0.26 eV for Si on Cu (3+), 0.54 eV for Tb on Cu (2+), 0.62 eV for the Se vacancy (2+), 0.68 eV for Si on Cu (2+, spin 1/2), 0.34 eV for interstitial Cu (+), 1.64 eV for Cu on Se (3+), 2.24 eV for the SiSe₄ vacancy (4+), 2.93 eV for interstitial Si (4+), 3.99 eV for Tb on Se (5+), 1.85 eV for Se on Si (2+), 2.82 eV for Se on Tb (3+), 2.90 eV for interstitial Tb (3+), 1.04 eV for Se on Cu (+), 3.18 eV for interstitial Si (3+, spin 1/2), 2.16 eV for Cu on Se (2+, spin 1/2), 4.44 eV for Tb on Se (4+, spin 1/2), 2.36 eV for Se on Tb (2+, spin 1/2), 4.01 eV for the SiSe₄ vacancy (3+, spin 1/2), 4.17 eV for Tb on Se (3+), 1.67 eV for Si on Cu (+), 1.68 eV for Se on Tb (+), 1.76 eV for Se on Si (+, spin 1/2), 3.86 eV for interstitial Tb (2+, spin 1/2), 2.08 eV for Cu on Se (+), 2.30 eV for Si on Tb (+), 2.39 eV for the Se vacancy (+, spin 1/2), 4.89 eV for Tb on Se (2+, spin 1/2), 2.59 eV for Tb on Cu (+, spin 1/2) and 6.40 eV for Tb on Se (+, spin 1). Where a defect costs more at a greater charge, by these energies it never takes that charge with the Fermi level in the gap. Si on Cu (3+) has 3 Se at 2.30 Å and 1 Cu at 2.32 Å, where Cu had 3 Se at 2.35 Å, and lies 0.9 Å off the site.", "n-type limit: 0.70 eV, counted from the conduction-band bottom into the gap. With the Fermi level there, the Cu vacancy (−) costs nothing. This is in the growth that favours n-type doping most, with chemical potentials, counted from the elements at 0 K, of −4.47 eV for Tb, 0.00 eV for Cu, −0.40 eV for Si and −0.69 eV for Se, in equilibrium with elemental Cu, solid Cu₄Si from our own calculations and solid Tb₂Se₃ (structure by analogy).", "In that growth, with the Fermi level at the conduction-band bottom, the formation energies, in the order in which the acceptors would pin it, are −0.70 eV for the Cu vacancy (−), −1.90 eV for the Tb vacancy (3−), −1.76 eV for Cu on Si (3−), −0.84 eV for Cu on Tb (2−), −0.75 eV for Cu on Si (2−, spin 1/2), −1.08 eV for the Si vacancy (4−), −0.53 eV for the Tb vacancy (2−, spin 1/2), −0.34 eV for Se on Tb (5−), −0.24 eV for Se on Tb (4−, spin 1/2), −0.09 eV for the Si vacancy (3−, spin 1/2), 0.17 eV for Se on Tb (3−), 0.37 eV for Cu on Tb (−, spin 1/2), 0.79 eV for Se on Tb (2−, spin 1/2), 1.64 eV for interstitial Se (2−), 2.07 eV for Si on Se (2−), 1.10 eV for Tb on Si (−), 3.75 eV for Cu on Se (3−), 2.97 eV for Cu on Se (2−, spin 1/2), 4.69 eV for Tb on Se (3−), 4.04 eV for the Se vacancy (2−), 2.08 eV for Se on Tb (−), 2.32 eV for interstitial Se (−, spin 1/2), 4.91 eV for Tb on Se (2−, spin 1/2), 2.57 eV for Si on Se (−, spin 1/2), 2.78 eV for Cu on Se (−), 3.34 eV for the Se vacancy (−, spin 1/2) and 7.07 eV for Tb on Se (−, spin 1). Where a defect costs more at a greater charge, by these energies it never takes that charge with the Fermi level in the gap. Around the Cu vacancy (−), its 3 nearest Se (at first 2.35 Å away) move about 0.05 Å inwards.", "Se on Cu (3+) and Se on Cu (2+) are left out, since each doesn't hold that charge here, and takes electrons from the valence band or from distant atoms. Whether a defect holds a charge was tested only in PBEsol or r²SCAN, so a state that is left out might be held with the Fermi level between r²SCAN's band edge and HSE06's. A hole or an electron in a wide orbital that is made of a band's own states is taken to move with that band's edge from r²SCAN to HSE06. The formation energies above include that change, which is 0.12 eV for the SiSe₄ vacancy (3+, spin 1/2), 0.77 eV for Se on Tb (3+), 0.39 eV for Se on Tb (2+, spin 1/2), 0.77 eV for Se on Si (2+), 0.39 eV for Se on Si (+, spin 1/2), 0.25 eV for the Se vacancy (2−) and 0.25 eV for Cu on Se (3−)."]}, "run_times": {"this_property": ["Our DFT code, r²SCAN single point (24 atoms, 36 k-points): 37 s on 4 vCPUs (Intel Xeon).", "Our DFT code, HSE06 single point with band energies (24 atoms, 36 k-points, bands at 2 k-points): 7.5 min on 32 vCPUs (Intel Xeon).", "Our DFT code, r²SCAN single point with band energies (24 atoms, 45 k-points, bands at 4 k-points): 41 s on 4 vCPUs (Intel Xeon).", "Our DFT code, r²SCAN DFPT Γ-point phonons, permittivity and Born charges with their ground state (24 atoms, 45 k-points, 288-point k-mesh for the field's response in a reduced basis): 69 min on 16 vCPUs (AMD EPYC).", "pydefect, finite-size charge corrections, 190 runs: 2 to 4 s each on 4 vCPUs, summing to 8.5 min.", "Its runs, timed or not, include those on the perfect crystal, and any on an element, but not those behind its hull of competing phases."]}}